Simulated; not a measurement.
{"formula": "MnCmGeO5", "space_group": "P-1", "property": "effective masses", "method": {"name": "r²SCAN+U without spin–orbit coupling or phonons, as the bare bands' conductivity masses, averaged over each edge's carriers at 300 K", "program": "The DFT code and BoltzTraP2 26.3.1"}, "notes": ["A carrier's mass is the harmonic mean over directions.", "The distance to the next band is the least at one k-point, among the states within 0.1 eV of the edge.", "A density-of-states mass is that of one band with both spins which would hold as many carriers.", "The moments are held in their order, which a real crystal may have lost at 300 K. Another order, even of nearly the same energy, can halve or double a heavy mass.", "These masses can depend strongly on the U, and with the same U two codes differed by a quarter in one of our tests. Real carriers in such a crystal may hop as small polarons, which are left out.", "In reality an actinide's 5f bands are much changed by spin–orbit coupling and by correlation, which are left out, so the figures for any edge that is made of them are only a rough guide.", "Coordinates of k are in the reciprocal axes of the conventional cell.", "The remaining notes are on the crystal's structure and ground state.", "Nearly all the compounds of Cm from which the hull is built are copies of like elements' compounds, so a missing competing phase is likelier than usual.", "In our tests on oxides, the gap in r²SCAN with a U missed measured ones by 0.5 eV on average, and was about as often too wide as too narrow.", "With spin–orbit coupling a gap in r²SCAN+U is usually too narrow, so it needn't be nearer the real one than the gap without.", "r²SCAN+U can choose the wrong magnetic order, or give one to a crystal that really has none."], "caution": "Some of these results are doubtful; see the notes after them.", "structure": {"cell": {"a": 5.615, "b": 5.745, "c": 6.942, "alpha": 106.67, "beta": 98.96, "gamma": 107.61}, "sites": [["Mn", "1a", 0, 0, 0], ["Mn", "1b", 0, 0, 0.5], ["Cm", "2i", 0.3499, 0.6935, 0.2199], ["Ge", "2i", 0.3061, 0.6608, 0.7343], ["O", "2i", 0.0554, 0.6647, 0.8598], ["O", "2i", 0.0715, 0.9172, 0.2387], ["O", "2i", 0.2755, 0.3468, 0.5823], ["O", "2i", 0.3263, 0.8631, 0.5881], ["O", "2i", 0.4221, 0.2546, 0.0556]], "relaxed_in": "r²SCAN+U (U = 1.7 eV on Mn)", "starting_structure": "a guess, made by putting other elements into another crystal's structure, with its cell estimated from like compounds, by learned potentials and a fit to DFT's volumes"}, "values": {"electron_mass_mₑ": 3.0, "electron_masses_by_direction_mₑ": {"at 4° from c": 1.3, "at 26° from [110]": 5.5, "at 10° from [1−10]": 27}, "electron_density_of_states_mass_mₑ": 4.4, "effective_density_of_conduction_states_at_300_K_per_cm3": 2.3e+20, "conduction_bottom_at": "zone-boundary point k = (0.5, −0.5, 0)", "distance_to_the_next_conduction_band_of_its_spin_eV": 1.0, "distance_to_the_conduction_bottom_of_the_other_spin_eV": 1.47, "hole_mass_mₑ": 3.0, "hole_masses_by_direction_mₑ": {"at 9° from b": 1.5, "at 15° from the normal to the bc plane": 4.2, "at 20° from [10−1]": 9.0}, "hole_density_of_states_mass_mₑ": 2.1, "effective_density_of_valence_states_at_300_K_per_cm3": 7.6e+19, "valence_top_at": "zone-boundary point k = (0.5, 0, 0)", "distance_to_the_next_valence_band_of_its_spin_eV": 0.14, "distance_to_the_valence_top_of_the_other_spin_eV": 0.4}, "ground_state": {"method": "r²SCAN+U", "program": "dft", "energy_above_hull_meV_per_atom": 0, "magnetic_order": "ferrimagnetic", "kind_of_order_is_decided_in_this_method": false}, "notes_on_the_results": {"notes": ["HSE06 puts the conduction bottom at Γ, so the electrons' masses may differ from these.", "The gap of these bands, 1.48 eV, is well under HSE06's, 2.94, so their edges may be other states than the real ones, or have other shapes.", "The remaining notes are on the crystal's structure and ground state.", "The magnetic order is undecided, since the lowest states are too close to rank with confidence.", "The gap depends on the order: in r²SCAN+U and on the same k-points, another state, with opposed spins and no net moment, has a gap that is 0.16 eV wider."], "on_the_method": {"known_error": "We have no test on magnets or on bands as narrow as its holes', whose masses depend strongly on the functional and the U, and whose real carriers often hop as small polarons."}}, "run_times": {"this_property": ["r²SCAN+U single point with band energies, 5 runs (16 atoms, 240 k-points, spin-polarised): from 59 s (bands at 136 k-points) to 2.7 min (bands at 299 k-points) on 16 vCPUs, summing to 9.0 min.", "BoltzTraP2, band interpolation and Boltzmann transport (16 atoms, 5 bands, 655 irreducible k-points): 14 s on 4 vCPUs (AMD EPYC).", "Together these used 2.4 vCPU-hours."]}}